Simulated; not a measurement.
{"formula": "Bi", "space_group": "Pm-3m", "property": "surface energy and work function", "of": {"face": "(1 1 1)", "termination": "half a plane of Bi, with Bi at 1.87 Å beneath it as cut"}, "method": {"name": "r²SCAN+rVV10 on a slab", "program": "dft", "known_error": "In our r²SCAN tests, work functions were 0.2 eV too low on average and up to 0.7 (37 faces of 16 crystals), and five elements' mean surface energies within 21% of measurement; compounds' are untested."}, "notes": ["The surface stress is rough: in our test on one face of a metal, it went from 0.8 to 1.9 N/m with the mesh and the thickness.", "The cut leaves half of one plane on each side, and a face that ends in a whole plane can have very different values. The measurements needn't be of this ending.", "The cut breaks 16.5 Bi–Bi (3.24 Å) bonds per nm², for the two new faces together.", "The slab is bare and stoichiometric. A learned potential (PET-OMat) chose its cut and starting positions, from which r²SCAN+rVV10 relaxed it, with its middle held. A reconstruction may have been missed, and no other thickness was tried.", "The values leave out spin–orbit coupling.", "The remaining notes are on the crystal's structure and ground state.", "A measured crystal that otherwise matches it is reported with a distortion to a lower symmetry, which the calculated one lacks.", "Without spin–orbit coupling, the gap in r²SCAN+rVV10 of a compound of Pb, Bi or Po can be far wider than the real one, as it is in PbTe and Bi₂Te₃.", "r²SCAN+rVV10 can choose the wrong magnetic order, or give one to a crystal that really has none."], "caution": "Some of these results are doubtful; see the notes after them.", "structure": {"cell": {"a": 3.241}, "sites": [["Bi", "1a", 0, 0, 0]], "relaxed_in": "r²SCAN+rVV10", "starting_structure": "a calculated one from the Materials Project", "slab": {"atoms": 32, "thickness_A": 15.0, "surface_cell": {"a": 4.58, "b": 15.88, "gamma": 90.0}}}, "values": {"surface_energy_J_per_m2": null, "work_function_eV": 4.21, "tensile_surface_stress_averaged_over_directions_N_per_m": 0.4, "outer_atoms_move_out_from_slab_middle_A": {"Bi": -0.1}}, "measured": ["The measured work function is 4.34 eV, from the energies of photoelectrons, on a crystalline evaporated film, for the crystal whose published structure has space group R-3m (Apker et al., Physical Review, 1949).", "A measured value depends on the face, and on how clean and flat the surface was.", "Measured on Bi (R-3m): work function 4.23 eV (single crystal, (111) face, two-photon photoemission).", "Measured on Bi (R-3m): work function 4.23 eV ((111) face)."], "ground_state": {"method": "r²SCAN+rVV10", "program": "dft", "energy_above_hull_meV_per_atom": 48, "magnetic_order": "antiferromagnetic"}, "notes_on_the_results": {"notes": ["Relaxed in a learned potential, the crystal would itself distort in this face's cell. That may have lowered the surface energy by up to 0.10 J/m², so it isn't given as a value. The slab's free planes may have distorted too, so its other values are less sure.", "The slab loses the crystal's weak moments, of up to 0.23 μB, so its energy is counted from the crystal without them. A run can lose moments even where they would lower its energy, so a slab with moments may be lower.", "Another cut of this face, which the learned potential puts about as low or lower, wasn't calculated to the end or failed a check.", "The remaining notes are on the crystal's structure and ground state.", "The crystal's relaxation began in space group P2_1/m with 4 atoms in the primitive cell, and ended within 0.03 Å of the higher symmetry of space group Pm-3m.", "Another structure of this formula, a measured one (COD 9009658) in space group R-3m, lies 48 meV per atom below the crystal."]}, "run_times": {"this_property": ["The learned potential PET-OMat, first guess at the structure, which DFT may not use (4 atoms): 7 s on 4 vCPUs (Intel Xeon).", "The learned potential PET-OMat, screening and relaxations of candidate slabs, 3 runs (at most 96 atoms): from 28 s (1 face) to 2.1 min (7 faces) on 16 vCPUs (AMD EPYC), summing to 3.5 min.", "r²SCAN+rVV10 relaxation in a fixed cell, 8 runs (spin-polarised, cell with vacuum): from 15 s (8 atoms, 64 k-points, 4 steps) to 5.0 min (24 atoms, 24 k-points, 5 steps) on 16 vCPUs (AMD EPYC), summing to 23 min.", "r²SCAN+rVV10 single point, 12 runs: from 15 s (4 atoms, 1,512 k-points) to 6.5 min (24 atoms, 60 k-points, spin-polarised, cell with vacuum) on 16 vCPUs, summing to 13 min.", "r²SCAN+rVV10 single point with band energies (8 atoms, 144 k-points, bands at 28 k-points, spin-polarised, cell with vacuum): 24 s on 16 vCPUs (AMD EPYC).", "Together these used 11 vCPU-hours.", "These runs were for 5 cuts of its faces together."]}}